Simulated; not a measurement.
{"formula": "Ba2ZnAs2", "space_group": "Cmc2_1", "property": "electric field gradients and quadrupole couplings", "method": {"name": "r²SCAN+rVV10", "program": "dft", "known_error": "In our tests on 74 crystals, 83 quadrupole couplings of various elements lay typically 10% from the measured ones, and within 25% four times in five, though small ones can be far off."}, "notes": ["The gradients are for atoms at rest. Vzz is the tensor's principal value of largest size. A coupling is the size of eQVzz/h, for the isotope's tabulated quadrupole moment Q (Stone, IAEA, INDC(NDS)-0833, 2021). A site's number counts its element's sites in the structure's order."], "caution": "Some of these results are doubtful; see the notes after them.", "values": {"sites": {"Ba1": {"Vzz_1e21_V_per_m2": 4.92, "asymmetry": 0.9, "isotope": "137Ba", "quadrupole_coupling_size_MHz": 28.1, "highest_NQR_line_MHz": 15.8}, "Ba2": {"Vzz_1e21_V_per_m2": 12.1, "asymmetry": 0.42, "isotope": "137Ba", "quadrupole_coupling_size_MHz": 69.1, "highest_NQR_line_MHz": 35.6}, "Zn": {"Vzz_1e21_V_per_m2": 10.8, "asymmetry": 0.07, "isotope": "67Zn", "quadrupole_coupling_size_MHz": 31.9, "highest_NQR_line_MHz": 9.56}, "As1": {"Vzz_1e21_V_per_m2": 10.1, "asymmetry": 0.72, "Vzz_axis": "along a", "isotope": "75As", "quadrupole_coupling_size_MHz": 75.7, "highest_NQR_line_MHz": 41.0}, "As2": {"Vzz_1e21_V_per_m2": -12.6, "asymmetry": 0.95, "Vzz_axis": "along a", "isotope": "75As", "quadrupole_coupling_size_MHz": 94.9, "highest_NQR_line_MHz": 54.1}}}, "structure": {"cell": {"a": 4.396, "b": 18.199, "c": 7.888}, "sites": [["Ba", "4a", 0, 0.0289, 0], ["Ba", "4a", 0, 0.2093, 0.3158], ["Zn", "4a", 0, 0.3836, 0.0979], ["As", "4a", 0, 0.1608, 0.7201], ["As", "4a", 0, 0.4258, 0.799]], "relaxed_in": "r²SCAN+rVV10", "starting_structure": "a calculated one from the Open Quantum Materials Database"}, "ground_state": {"method": "r²SCAN+rVV10", "program": "dft", "energy_above_hull_meV_per_atom": 38, "magnetic_order": "none"}, "notes_on_the_results": {"notes": ["By Löwdin's projections, As1's p orbital along the axis of Vzz holds 1.37 electrons, and the two across it 1.43 each on average; As2's p orbital along the axis of Vzz holds 1.43 electrons, and the two across it 1.35 each on average. These counts move charge from anions to cations, so they compare only between sites with like neighbours, and to about 0.03 electron. In our tests an imbalance of under 0.2 electron followed the gradient poorly.", "Where the asymmetry is near 1, Vzz's sign and axis say little.", "The remaining notes are on the crystal's structure and ground state.", "The crystal's relaxation moved far from the starting structure.", "The crystal lies 38 meV per atom above another structure of this formula, a measured one (COD 4315625) in space group Ibam.", "In r²SCAN+rVV10, a gap as narrow as this crystal's is often half the real one, or less."]}, "run_times": {"this_property": ["r²SCAN+rVV10 single point with electric field gradients (10 atoms, 120 k-points): 36 s on 4 vCPUs (AMD EPYC).", "r²SCAN+rVV10 single point (10 atoms, 120 k-points): 46 s on 4 vCPUs (AMD EPYC).", "Together these used 5.5 vCPU-minutes."]}}